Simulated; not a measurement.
{"film": "Ir", "face": "Ir(111)", "precursor": "Ir(hfac)(CO)2", "co_reactants": ["NH3", "H2"], "abbreviations": {"Hhfac": "hexafluoroacetylacetone (enol), C5H2O2F6", "hfac": "hexafluoroacetylacetonate, C5HO2F6"}, "about": "A calculated cycle of thermal atomic layer deposition (ALD), in growth on one face of the film itself, so it says nothing of nucleation on another material. Its values are calculated, and use a measurement only where they say so. The precursor and the process may never have been tried, and volatility wasn't calculated. * marks an adsorbed species, (g) a gas and (s) a solid. Formulas show which atoms are joined, and no multiple bonds.", "caveat": "In rev-vdW-DF2's tests of this slab with Cl, CO and an adatom, a finer k-mesh than the energies' moved an energy of adsorption by up to 0.02 eV (1.0%), a wider cell (where the site was the same) by 0.05 eV (2.3%), and more held layers by 0.06 eV (2.9%), where the percentages are of those energies' mean size.", "series": ["Thermal ALD on Ir(111) with NH3 and then H2, in which the metal's precursor changes", "Thermal ALD on Ir(111) from Ir(hfac)(CO)2, in which the co-reactant changes", "Thermal ALD from Ir(hfac)(CO)2 and NH3 and then H2, in which the film or its face changes"], "conditions": "Ir(hfac)(CO)2 at 10 Pa for 2 s, then NH3 at 100 Pa for 10 s, then H2 at 100 Pa for 10 s, each followed by 5 s in vacuum.", "method": {"slab": "The slab was cut from the crystal at rev-vdW-DF2's lattice (a = 3.859 Å), and is 11.1 Å thick, with its lowest 67% of atoms held.", "dft": "Plane-wave PAW DFT in our DFT code. Each adsorbed fragment and each step was calculated alone on a slab about 11 to 14 Å wide. Learned potentials proposed poses and paths, and rev-vdW-DF2 gave the structures and the adsorbates' harmonic vibrations. r²SCAN+rVV10, optB88-vdW and RPBE are single points on those. optB88-vdW is close kin to rev-vdW-DF2, so their agreement shows little. RPBE has no dispersion, and can leave a molecule unbound on those structures, which acts as a false barrier to its landing, so its kinetics means little for bulky precursors.", "network": "The steps were listed by rule: the loss of each ligand, the scissions of small fragments, chosen transfers of H and of ligands, and the ways to volatile products. A step outside that list may be faster. A metal complex or silane that any of our cycles doses is taken only in the pose in which it lands, even where a step makes it on the face. Some have a form that is lower by 0.2 to about 2 eV, so such a step can be far too slow. A larger ligand breaks down only by the one or two routes that a rough search with the learned potential PET-MAD found easiest, and takes H in one order. That choice matters: for one Ru precursor, adding other cycles' carbon fragments cut the growth 7 to 600 times, and the precursor's own deposition thousands of times.", "rates": "Harmonic transition-state theory, on the adsorbates' own modes less a saddle's lowest, with those under 50 cm⁻¹ raised to that, and ideal gases with their full entropy. There's no tunnelling, and equivalent paths count once. Diffusion and a molecule's landing in its adsorbed state are assumed to have no barrier. An atom joins or leaves a solid, with no barrier, as a bare adatom. On a flat face a lone one usually lies well above the solid, so the last ligand may leave more easily at a real step or island. A metal atom can also do so with one of the face's O, as at a kink, and in a further run with one halogen. Either can give etching, which may or may not be real. Where DFT's layers of a compound film's own elements, or of Al or Zn, gather into islands, atoms also pass straight between those and the solids, which can speed etching as well as growth, though a step's values are a lone adatom's. Other atoms first have to leave theirs.", "simulation": "Our own mean-field rate equations, with 15 sites a nm² and nothing fitted to measurements, ran from the clean face for up to 100 cycles. Residues can go on building up for thousands, so even a growth that isn't marked as still changing may later fall, or stop. By-products never return, one with a metal, Si or B but no C or H leaves no faster than its vapour pressure in that functional allows (where it isn't also a reactant, and the calculated solids and 100 Pa of O2 can make it up; RPBE's is often many powers of ten above the others', and can give false etching), and the face keeps its structure. In a cycle, residues stay on top and block the face, and a solid that their chemical potentials favour is only noted. The precursor was also run by itself, on the steps that all its cycles on this face share, and once more with its metal's carbides, nitrides, oxides and phosphides free to grow and one atomic layer of the film within reach. Any carbon of its own can also become graphite, with no barrier, in a third such run, and in no other. In those three its own O, and its N except on a nitride, are crowded as its other fragments are. No other solid has a surface of its own, so the model can miss the growth of an oxide that ends a real window. The cycles ended sooner only where they repeated exactly, or were very slow to integrate. Any others are marked as still changing if their deposit varied by over 5% plus 0.005 atoms a nm² in the last 30, unless they swing. A swing's mean can depend on the time steps. Bare foreign adatoms that are under 1e-20 a site name no solid, unless the face also holds islands of them, or bare carbon chains.", "crowding": "A fragment's binding weakens as in DFT's layers of it, or of one with the same two or more atoms other than H, and steeply beyond the densest, which a small cell can make too sharp for a large ligand. Any other, and NH3, is raised by the layer's spreading pressure times its van der Waals footprint, and if it's volatile by at most its binding. Any attraction in DFT's layers is left out, unless single atoms gather into islands. A gas with a calculated vapour pressure counts as volatile above 1e-4 Pa, a sharp switch that can itself start or stop the growth. Only this cycle's own layers lend their curves, so another cycle on this face may crowd the same fragment differently. A molecule that may lie on top of the layer takes almost no room, so one that evaporates slowly can pile up past a layer. A metal complex's saddle is raised as its reactants are, and any other by the mean of its two sides. There are no hydrogen bonds between unlike species, so NH3 and H2O are hindered too much. In 5678 of our rev-vdW-DF2 calculations of a fragment or a saddle in a layer of another, made after this rule was chosen, the mean rise was 0.52 eV, and 0.80 eV by this rule, whose mean error was 0.50 eV (77% of the rises' mean size). 40% of those layers were of O, CO, Cl or F, and 75% on pure metals. A full layer can jam, since a step's products need their whole size in it, which can give a false lack of growth. Growth can be very sensitive to those sizes: making one residue 7% smaller cut one cycle's a hundredfold, and giving fragments that differ only in H their own sizes, in place of one, moved some onsets by over 200 K, in several functionals alike. The model also assumes that H crowds only H, that bare metal atoms crowd only each other, that a co-reactant's own O, N, halogen, Si, B, Al or Zn species crowd only each other (but for O beside a halide or oxide precursor), and that all the rest crowd each other. In DFT's layers those groups do crowd each other. The assumption stands in for a real layer's defects and for reactions on top of it, so the groups' amounts can add up to more than a real face holds. One further run has a single group. Where a layer was calculated in two cells, and its lone fragment binds more strongly in the wider one than in the narrower, that gain is left out, as is any smaller repulsion."}, "checks_against_measurements": ["This model missed our pass mark against published processes (70% of each outcome right, and temperatures within 50 K, better than guessing their median and 75% in order). So did an earlier version, whose cases guided its changes. It ran at its own doses, on flat faces, and is fitted to no case, but wasn't built blind to any. Growth counted, self-limited or not, at any temperature that the paper tried, unless one foreign solid stayed favoured. The figures are rev-vdW-DF2's. Its new cases are too few for a pass. Of 6 processes that grew the metal, it grew it in 3, but all of those are just old cases with one more dose. In 6 that grew an oxide or a nitride, it grew no metal, but nothing else either. For 7 precursors, its temperatures of decomposition were a mean 219 K from the published ones (42% of the absolute temperature; +162 K with its sign), or 120 K (23%; +40 K) if their carbon can become graphite, against 85 K for guessing their median. Many of the published ones are only upper bounds, and one is disputed. On the old cases, which are no test of the changes, it grew the metal in 19 of the 24 that did (RPBE in 4, and rev-vdW-DF2 in 2 if every adsorbate crowds every other), and wrongly in 3 of the 11 that didn't. It was off by 78 K (16%; +58 K) in 18 lowest reported temperatures of growth, against 47 K for guessing, and by 267 K (50%; +255 K) in 8 of decomposition, or 126 K (24%; +37 K) with graphite, against 86 K. Temperatures outside 50 to 650 °C count as those ends, and without graphite 9 of the 15 precursors didn't decompose below 650 °C. Most of the processes that grew the metal burn the ligands of Ru, Rh or Ir, and none confirms the model's growth from a chloride, or of a silicide or an aluminide.", "Against the tabulated enthalpies of 26 whole reactions of 12 precursors (halides, carbonyls and RuO₄), for each molecule of precursor, the mean absolute error was 1.57 eV (47% of the mean size) in rev-vdW-DF2, 1.59 (47%) in r²SCAN+rVV10, 1.94 (57%) in optB88-vdW and 1.76 (52%) in RPBE. Every one was too far uphill in every method, so the methods' spread doesn't show this error. VASP repeated three of them in all but RPBE, and was a further 0.05 to 0.36 eV uphill (2% to 13% of the error). In rev-vdW-DF2, 93 differences between them of over 0.3 eV (5.1 on average) were 15% off, and 95% had the right sign. So rev-vdW-DF2 missed our pass mark (0.5 eV and 15%). For 3 that burn two precursors' ligands, the mean absolute error was 5.53 eV (8.9% of the mean size) in rev-vdW-DF2, 4.46 (7.1%) in r²SCAN+rVV10, 5.67 (9.1%) in optB88-vdW and 4.88 (7.8%) in RPBE. So rev-vdW-DF2 missed our pass mark (the same).", "Against 15 barriers of small molecules on Ru, Rh, Ir and NiAl, derived from measurements (three are those of functionals that match molecular beams, one of them RPBE), the mean absolute error was 0.41 eV (46% of the mean size) in rev-vdW-DF2, 0.50 (55%) in r²SCAN+rVV10, 0.35 (39%) in optB88-vdW and 0.16 (18%) in RPBE. On average rev-vdW-DF2 put the 7 from the gas 0.56 eV (77%) too low, the 5 splittings on the surface 0.29 eV (31%) too low and the 3 recombinations 0.28 eV (22%) too high. In rev-vdW-DF2, 29 differences between them of over 0.2 eV (0.87 on average) were 58% off, and 86% had the right sign. So rev-vdW-DF2 missed our pass mark (0.2 eV and 25%, with differences under 50% off and 85% right in sign). RPBE met it. Trends between faces are barely tested. No measured case had a halogen, a precursor or a large ligand, or was on Mo or a silicide.", "Against 9 binding energies of H, O and small molecules on Ru, Rh and Ir, derived from measurements, the mean absolute error was 0.33 eV (29% of the mean size) in rev-vdW-DF2, 0.49 (43%) in r²SCAN+rVV10, 0.33 (29%) in optB88-vdW and 0.29 (25%) in RPBE. In rev-vdW-DF2, all of them were too strong. RPBE's error is mostly that of NH₃ and two alkanes, which it binds too weakly or not at all. In rev-vdW-DF2, 7 differences between them of over 0.2 eV (0.61 on average) were 25% off, and 100% had the right sign. So rev-vdW-DF2 missed our pass mark (0.2 eV and 25%, with differences under 50% off and 85% right in sign). Trends between faces are barely tested. No measured case had a halogen, a precursor or a large ligand, or was on Mo or a compound."], "this_network": {"fragments": 70, "steps": {"with a saddle": 107, "with an estimated top": 3, "dropped, since a fragment of theirs falls apart by itself": 1}, "layers": 18}, "how_steps_are_given": "Each functional's list is the reaction energy and the barrier (electronic, in eV), and log10 of the rate constant per second at 200, 300 and 400 °C. All are for the bare face, and count from reactants that lie apart, so crowding changes them. A rate is the constant times each reactant's coverage, and a landing's is for one site at its dose's pressure. The bonds and the prefactor are rev-vdW-DF2's, and the prefactor goes with the electronic barrier at 300 °C. The lists of fastest steps rank only scissions, chosen transfers and desorption, and not additions or most other reverse steps, which may be faster.", "cycle": {"simulation": "rev-vdW-DF2's at 350 °C", "outcome": "self-limited growth", "its last cycle's balance for each Ir atom, to two figures, without traces but with side reactions, which an endless supply of gas can make huge": "Ir(hfac)(CO)2(g) + 2.8 NH3(g) → Ir(s) + 1.8 CF3CHO(g) + 1.3 HCN(g) + 2 CO(g) + 2.6 H2(g) + 0.71 N2(g) + 0.14 H2O(g) + 0.51 HF(g)", "route": "One closed route along that cycle's net flows, for one unit of Ir. Others run beside it, so its net reaction needn't be the balance. On balance this route takes up no H2.", "net": {"reaction": "Ir(hfac)(CO)2(g) + NH3(g) → Ir(s) + 2 CF3CHO(g) + HCN(g) + 2 CO(g) + 1/2 H2(g)", "electronic energy, and free energy at 200, 300 and 400 °C with each gas at 1 bar, in eV": {"rev-vdW-DF2": [4.14, 0.94, 0.36, -0.22], "r²SCAN+rVV10": [4.55, 1.35, 0.76, 0.19], "optB88-vdW": [4.1, 0.9, 0.32, -0.26], "RPBE": [3.69, 0.49, -0.09, -0.67]}, "agreement": "The functionals disagree on the sign at 300 °C, where they differ by up to 0.85 eV, or 222% of its mean size.", "by_other_methods": {"about": "Enthalpy at 298 K, partly from measurement. The gases and the solid's free atoms are in each method, in Gaussians, with rev-vdW-DF2's vibrations. The atoms condense by their elements' measured enthalpies of sublimation (CRC Handbook, 2000), and a compound forms from its elements in rev-vdW-DF2. It has no spin–orbit coupling, whose lowering of a heavy atom would put deposition further downhill. No rate or simulation uses it. Against the tabulated enthalpies of 12 reductions of gaseous halides and oxides by H₂, the mean absolute error was 0.46 eV (20% of the mean size) in ωB97M-V, 0.55 (23%) in ωB97M(2) and 0.35 (15%) in CCSD(T). So ωB97M-V missed our pass mark (0.5 eV and 15%). On the 26 reactions by which the slabs' methods were checked, the mean absolute error was 0.72 eV (21% of the mean size) in ωB97M-V, 0.85 (25%) in ωB97M(2) and 0.32 (9.4%) in CCSD(T). On the 3 that burn ligands, the mean absolute error was 1.68 eV (2.7% of the mean size) in ωB97M-V, 1.68 (2.7%) in ωB97M(2) and 0.32 (2.1%) in CCSD(T) (on the 1 that gave a value). No scored case had Rh or Ir.", "enthalpy_at_25_°C_eV": {"CCSD(T)": 3.14, "ωB97M-V": 3.01, "ωB97M(2)": 3.66}}}, "doses": [{"dose": "Ir(hfac)(CO)2", "sum": "Ir(hfac)(CO)2(g) → Ir(s) + CC(CF3)O* + CF3CHO(g) + 2 CO(g)", "steps": [{"step": "Ir(hfac)(CO)2(g) → Ir(hfac)(CO)2*", "rev-vdW-DF2": [-2.85, 0.0, 3.6, 3.5, 3.5], "r²SCAN+rVV10": [-3.62, 0.0, 3.6, 3.5, 3.5], "optB88-vdW": [-2.84, 0.0, 3.6, 3.5, 3.5], "RPBE": [-0.07, 0.0, -2.3, -2.4, -2.4]}, {"step": "Ir(hfac)(CO)2* → Ir(hfac)(CO)* + CO*", "rev-vdW-DF2": [-0.17, 0.32, 9.6, 10.3, 10.7], "r²SCAN+rVV10": [-0.23, 0.28, 10.1, 10.6, 11.0], "optB88-vdW": [-0.2, 0.3, 9.8, 10.4, 10.8], "RPBE": [-0.38, 0.22, 10.6, 11.1, 11.4], "bonds_at_the_saddle": "Ir–C 2.92 Å", "log10_prefactor": 13.1}, {"step": "Ir(hfac)(CO)* → Ir(CO)* + hfac*", "note": "Its top is the highest of several saddles.", "rev-vdW-DF2": [0.27, 0.68, 5.7, 6.9, 7.8], "r²SCAN+rVV10": [0.24, 0.67, 5.9, 7.1, 7.9], "optB88-vdW": [0.35, 0.74, 5.1, 6.4, 7.4], "RPBE": [0.34, 0.74, 5.1, 6.4, 7.4], "bonds_at_the_saddle": "Ir–O 3.19 Å", "log10_prefactor": 13.0}, {"step": "hfac* → CHC(CF3)O* + CF3CO*", "rev-vdW-DF2": [-0.39, 0.44, 8.8, 9.6, 10.2], "r²SCAN+rVV10": [-0.33, 0.55, 7.6, 8.6, 9.3], "optB88-vdW": [-0.39, 0.38, 9.4, 10.1, 10.6], "RPBE": [-1.02, 0.1, 12.4, 12.6, 12.7], "bonds_at_the_saddle": "C–C 2.14 Å", "log10_prefactor": 13.5}, {"step": "CHC(CF3)O* → CC(CF3)O* + H*", "rev-vdW-DF2": [0.11, 0.6, 8.2, 9.1, 9.7], "r²SCAN+rVV10": [-0.02, 0.49, 9.4, 10.1, 10.5], "optB88-vdW": [0.19, 0.71, 7.1, 8.2, 8.9], "RPBE": [0.34, 0.85, 5.6, 6.9, 7.9], "bonds_at_the_saddle": "C–H 1.54 Å", "log10_prefactor": 14.4}, {"step": "CF3CO* + H* → CF3CHO*", "rev-vdW-DF2": [0.53, 0.71, 3.9, 5.3, 6.2], "r²SCAN+rVV10": [0.58, 0.8, 3.0, 4.5, 5.6], "optB88-vdW": [0.51, 0.72, 3.8, 5.2, 6.2], "RPBE": [0.7, 0.79, 3.2, 4.6, 5.7], "bonds_at_the_saddle": "C–H 1.20 Å", "log10_prefactor": 11.6}, {"step": "CF3CHO* → CF3CHO(g)", "rev-vdW-DF2": [1.14, 1.14, 7.0, 9.0, 10.3], "r²SCAN+rVV10": [1.5, 1.5, 3.2, 5.8, 7.6], "optB88-vdW": [1.15, 1.15, 6.9, 8.9, 10.2], "RPBE": [0.02, 0.02, 13.0, 13.1, 13.1], "log10_prefactor": 19.0}, {"step": "Ir(CO)* → Ir* + CO*", "rev-vdW-DF2": [0.11, 0.48, 7.4, 8.2, 8.8], "r²SCAN+rVV10": [0.08, 0.45, 7.6, 8.4, 9.0], "optB88-vdW": [0.12, 0.52, 6.9, 7.9, 8.5], "RPBE": [0.26, 0.73, 4.7, 6.0, 7.0], "bonds_at_the_saddle": "Ir–C 2.27 Å", "log10_prefactor": 12.4}, {"step": "CO* → CO(g)", "times": "2", "rev-vdW-DF2": [2.18, 2.18, -6.5, -2.7, 0.0], "r²SCAN+rVV10": [2.43, 2.43, -9.2, -4.8, -1.8], "optB88-vdW": [2.13, 2.13, -6.0, -2.3, 0.4], "RPBE": [1.8, 1.8, -2.5, 0.7, 2.9], "log10_prefactor": 16.5}, {"step": "Ir* → Ir(s)", "reaction_energy_eV": {"rev-vdW-DF2": -1.83, "r²SCAN+rVV10": -1.93, "optB88-vdW": -1.73, "RPBE": -1.72}}]}, {"dose": "NH3", "sum": "CC(CF3)O* + NH3(g) → CF3CHO(g) + HCN(g) + 1/2 H2(g)", "steps": [{"step": "CC(CF3)O* → CF3CO* + C*", "rev-vdW-DF2": [-0.12, 0.64, 6.4, 7.6, 8.4], "r²SCAN+rVV10": [-0.22, 0.62, 6.6, 7.8, 8.6], "optB88-vdW": [-0.13, 0.65, 6.3, 7.5, 8.4], "RPBE": [-0.18, 0.63, 6.5, 7.7, 8.5], "bonds_at_the_saddle": "C–C 2.04 Å", "log10_prefactor": 13.3}, {"step": "NH3(g) → NH3*", "rev-vdW-DF2": [-1.3, 0.0, 5.3, 5.2, 5.2], "r²SCAN+rVV10": [-1.48, 0.0, 5.3, 5.2, 5.2], "optB88-vdW": [-1.28, 0.0, 5.3, 5.2, 5.2], "RPBE": [-0.74, 0.0, 5.3, 5.2, 5.2]}, {"step": "NH3* → NH2* + H*", "rev-vdW-DF2": [0.3, 1.32, 0.7, 2.7, 4.2], "r²SCAN+rVV10": [0.25, 1.41, -0.3, 2.0, 3.6], "optB88-vdW": [0.33, 1.33, 0.5, 2.6, 4.1], "RPBE": [0.44, 1.38, 0.0, 2.2, 3.8], "bonds_at_the_saddle": "N–H 1.66 Å", "log10_prefactor": 14.3}, {"step": "NH2* → NH* + H*", "rev-vdW-DF2": [-0.21, 1.04, 3.8, 5.5, 6.6], "r²SCAN+rVV10": [-0.25, 1.05, 3.7, 5.4, 6.6], "optB88-vdW": [-0.19, 1.1, 3.2, 5.0, 6.2], "RPBE": [-0.15, 1.13, 2.9, 4.7, 6.0], "bonds_at_the_saddle": "N–H 1.36 Å", "log10_prefactor": 14.6}, {"step": "NH* → H* + N*", "rev-vdW-DF2": [0.21, 1.19, 2.1, 4.1, 5.5], "r²SCAN+rVV10": [0.14, 1.21, 2.0, 4.0, 5.4], "optB88-vdW": [0.23, 1.24, 1.6, 3.7, 5.1], "RPBE": [0.23, 1.2, 2.1, 4.1, 5.5], "bonds_at_the_saddle": "N–H 1.41 Å", "log10_prefactor": 14.6}, {"step": "CF3CO* + H* → CF3CHO*", "values": "as above"}, {"step": "CF3CHO* → CF3CHO(g)", "values": "as above"}, {"step": "C* + N* → CN*", "rev-vdW-DF2": [0.52, 2.03, -7.8, -4.0, -1.4], "r²SCAN+rVV10": [0.6, 2.18, -9.3, -5.3, -2.5], "optB88-vdW": [0.37, 2.03, -7.7, -4.0, -1.4], "RPBE": [0.28, 1.96, -7.0, -3.4, -0.8], "bonds_at_the_saddle": "C–N 1.79 Å", "log10_prefactor": 13.8}, {"step": "CN* + H* → HCN*", "rev-vdW-DF2": [-0.1, 0.95, 2.7, 4.4, 5.6], "r²SCAN+rVV10": [0.01, 1.07, 1.4, 3.3, 4.7], "optB88-vdW": [-0.05, 1.04, 1.8, 3.6, 4.9], "RPBE": [-0.02, 1.02, 2.0, 3.8, 5.1], "bonds_at_the_saddle": "C–H 1.32 Å", "log10_prefactor": 12.8}, {"step": "HCN* → HCN(g)", "rev-vdW-DF2": [1.42, 1.42, 2.4, 5.0, 6.7], "r²SCAN+rVV10": [1.67, 1.67, -0.2, 2.8, 4.9], "optB88-vdW": [1.27, 1.27, 3.9, 6.2, 7.8], "RPBE": [0.67, 0.67, 10.3, 11.5, 12.3], "log10_prefactor": 17.4}, {"step": "2 H* → H2*", "times": "1/2", "rev-vdW-DF2": [0.96, 1.01, 4.0, 6.0, 7.3], "r²SCAN+rVV10": [1.18, 1.19, 2.2, 4.4, 6.0], "optB88-vdW": [0.88, 0.95, 4.7, 6.5, 7.8], "RPBE": [0.77, 0.93, 4.9, 6.7, 7.9], "bonds_at_the_saddle": "H–H 0.76 Å", "log10_prefactor": 14.9}, {"step": "H2* → H2(g)", "times": "1/2", "rev-vdW-DF2": [0.05, 0.05, 11.1, 11.0, 11.0], "r²SCAN+rVV10": [0.06, 0.06, 11.0, 10.9, 10.9], "optB88-vdW": [0.06, 0.06, 11.0, 10.9, 10.9], "RPBE": [-0.02, 0.0, 11.8, 11.6, 11.5], "log10_prefactor": 11.4}]}]}, "competing_reactions": {"fastest_steps_of_each_reactant_and_ligand": {"Ir(hfac)(CO)2*": [{"step": "Ir(hfac)(CO)2* → Ir(hfac)(CO)* + CO*", "values": "as above"}, {"step": "Ir(hfac)(CO)2* → Ir(CO)2* + hfac*", "note": "Its top is the highest of several saddles.", "rev-vdW-DF2": [0.14, 0.85, 4.2, 5.8, 6.9], "r²SCAN+rVV10": [0.12, 0.81, 4.6, 6.1, 7.2], "optB88-vdW": [0.18, 0.87, 3.9, 5.6, 6.7], "RPBE": [-0.08, 0.88, 3.9, 5.5, 6.7], "bonds_at_the_saddle": "Ir–O 2.31 Å", "log10_prefactor": 13.3}, {"step": "Ir(hfac)(CO)2* → Ir(CF3C(O)CC(CF3)O)(CO)2* + H*", "rev-vdW-DF2": [-0.1, 1.06, 3.5, 5.3, 6.6], "r²SCAN+rVV10": [-0.16, 1.05, 3.7, 5.4, 6.7], "optB88-vdW": [0.01, 1.18, 2.2, 4.2, 5.6], "RPBE": [-0.15, 1.0, 4.1, 5.8, 7.0], "bonds_at_the_saddle": "C–H 1.47 Å", "log10_prefactor": 14.6}, {"step": "Ir(hfac)(CO)2* → Ir(hfac)(CO)2(g)", "rev-vdW-DF2": [2.85, 2.85, -10.7, -5.4, -1.8], "r²SCAN+rVV10": [3.62, 3.62, -18.9, -12.2, -7.5], "optB88-vdW": [2.84, 2.84, -10.7, -5.4, -1.7], "RPBE": [0.07, 0.07, 13.0, 13.1, 13.1], "log10_prefactor": 19.6}], "NH3*": [{"step": "NH3* + F* → NH2* + HF*", "rev-vdW-DF2": [0.38, 0.84, 5.1, 6.6, 7.6], "r²SCAN+rVV10": [0.49, 0.97, 3.8, 5.4, 6.6], "optB88-vdW": [0.44, 0.86, 5.0, 6.4, 7.5], "RPBE": [0.29, 0.76, 6.1, 7.3, 8.2], "bonds_at_the_saddle": "N–H 1.88 Å, H–F 0.96 Å", "log10_prefactor": 14.0}, {"step": "hfac* + NH3* → Hhfac* + NH2*", "rev-vdW-DF2": [0.27, 0.77, 4.5, 5.8, 6.7], "r²SCAN+rVV10": [0.28, 0.83, 3.9, 5.3, 6.3], "optB88-vdW": [0.32, 0.75, 4.7, 5.9, 6.8], "RPBE": [0.36, 0.82, 3.9, 5.3, 6.3], "bonds_at_the_saddle": "N–H 2.14 Å, O–H 1.01 Å", "log10_prefactor": 12.6}, {"step": "NH3* → NH3(g)", "rev-vdW-DF2": [1.3, 1.3, 2.8, 4.9, 6.5], "r²SCAN+rVV10": [1.48, 1.48, 0.9, 3.4, 5.2], "optB88-vdW": [1.28, 1.28, 3.1, 5.2, 6.7], "RPBE": [0.74, 0.74, 8.8, 9.9, 10.7], "log10_prefactor": 16.4}, {"step": "NH3* → NH2* + H*", "values": "as above"}], "H2*": [{"step": "H2* → H2(g)", "values": "as above"}, {"step": "H2* → 2 H*", "rev-vdW-DF2": [-0.96, 0.06, 10.7, 10.8, 10.9], "r²SCAN+rVV10": [-1.18, 0.0, 11.3, 11.3, 11.3], "optB88-vdW": [-0.88, 0.07, 10.6, 10.7, 10.8], "RPBE": [-0.77, 0.16, 9.6, 9.9, 10.1], "bonds_at_the_saddle": "H–H 0.76 Å", "log10_prefactor": 11.3}], "CO*": [{"step": "CO* → CO(g)", "values": "as above"}, {"step": "CO* → C* + O*", "rev-vdW-DF2": [1.25, 3.12, -20.5, -14.8, -10.8], "r²SCAN+rVV10": [1.18, 3.24, -21.8, -15.9, -11.8], "optB88-vdW": [1.36, 3.23, -21.7, -15.8, -11.7], "RPBE": [1.66, 3.49, -24.5, -18.1, -13.6], "bonds_at_the_saddle": "C–O 1.82 Å", "log10_prefactor": 12.6}], "hfac*": [{"step": "hfac* → CHC(CF3)O* + CF3CO*", "values": "as above"}, {"step": "hfac* → CF3C(O)CC(CF3)O* + H*", "rev-vdW-DF2": [-0.09, 0.68, 7.6, 8.6, 9.4], "r²SCAN+rVV10": [-0.07, 0.7, 7.4, 8.5, 9.3], "optB88-vdW": [-0.1, 0.78, 6.6, 7.8, 8.6], "RPBE": [-0.44, 0.65, 7.9, 8.9, 9.6], "bonds_at_the_saddle": "C–H 1.54 Å", "log10_prefactor": 14.6}, {"step": "hfac* + NH3* → Hhfac* + NH2*", "values": "as above"}]}, "the_precursor_alone": {"about": "One dose and purge of the precursor on the clean face at 400 °C, in rev-vdW-DF2's simulation.", "gases_given_off_less_taken_up_per_nm2": {"CO(g)": 6.2, "Ir(hfac)(CO)2(g)": -3.1, "CF3CHO(g)": 2.1, "H2(g)": 0.48, "CO2(g)": 0.32, "HF(g)": 0.11, "O2(g)": 0.1}, "left_on_each_nm2": {"CF*": 4.5, "CF3C(O)CC(CF3)O*": 1.1, "O*": 0.77, "CC(CF3)O*": 0.41, "CF3CO*": 0.15}, "one_of_its_routes": "Ir(hfac)(CO)2(g) → Ir(s) + CF3C(O)CC(CF3)O* + 2 CO(g) + 1/2 H2(g)", "steps": [{"step": "Ir(hfac)(CO)2(g) → Ir(hfac)(CO)2*", "values": "as above"}, {"step": "Ir(hfac)(CO)2* → Ir(hfac)(CO)* + CO*", "values": "as above"}, {"step": "Ir(hfac)(CO)* → Ir(CO)* + hfac*", "values": "as above"}, {"step": "hfac* → CF3C(O)CC(CF3)O* + H*", "values": "as above"}, {"step": "Ir(CO)* → Ir* + CO*", "values": "as above"}, {"step": "CO* → CO(g)", "times": "2", "values": "as above"}, {"step": "2 H* → H2*", "times": "1/2", "values": "as above"}, {"step": "H2* → H2(g)", "times": "1/2", "values": "as above"}, {"step": "Ir* → Ir(s)", "values": "as above"}]}, "by_thermodynamics": {"about": "Each reactant's most favourable overall reaction by itself or with the film, whatever its rate, among the calculated solids and this network's gases, by rev-vdW-DF2's free energy at 300 °C.", "Ir(hfac)(CO)2": {"reaction": "Ir(hfac)(CO)2(g) → 5/6 IrF6(s) + 1/6 Ir(s) + 5 C(s) + 2 CO2(g) + HF(g)", "electronic energy, and free energy at 200, 300 and 400 °C with each gas at 1 bar, in eV": {"rev-vdW-DF2": [-0.59, -1.8, -2.03, -2.26], "r²SCAN+rVV10": [-0.62, -1.82, -2.05, -2.28], "optB88-vdW": [-0.9, -2.1, -2.33, -2.56], "RPBE": [0.02, -1.19, -1.42, -1.65]}, "agreement": "The functionals agree on the sign at 300 °C, where they differ by up to 0.91 eV, or 46% of its mean size."}, "NH3": {"reaction": "NH3(g) → 3/2 H2(g) + 1/2 N2(g)", "electronic energy, and free energy at 200, 300 and 400 °C with each gas at 1 bar, in eV": {"rev-vdW-DF2": [0.84, -0.01, -0.12, -0.24], "r²SCAN+rVV10": [0.99, 0.14, 0.03, -0.09], "optB88-vdW": [0.77, -0.08, -0.19, -0.31], "RPBE": [0.8, -0.05, -0.16, -0.28]}, "agreement": "The functionals disagree on the sign at 300 °C, where they differ by up to 0.22 eV, or 176% of its mean size."}, "H2": "none"}, "decomposition_in_the_gas": {"method": "Single points in Gaussian bases in our DFT code, on PBE0-D3(BJ) structures, for the single steps that a search with the learned potential OrbMol-v2 found likeliest. Saddles have transition-state theory's rates, and bonds that break without one a ceiling, from rejoining at every collision. The rates are for 10 Pa of the vapour in 100 Pa of N2, and are forward ones alone, so less is lost where the products rejoin. Surfaces, chains and routes of several steps aren't counted, and can be far faster. Against 5 measured rates of silanes' and aluminium alkyls' eliminations at high pressure, the rates were off by a mean factor of 18.1 in ωB97M-V, 19.8 in PBE0-D3(BJ) and 86.0 in r²SCAN-D4. As free-energy barriers, in ωB97M-V, 8 differences between them of over 0.2 eV (0.68 on average) were 29% off, and 100% had the right sign. So ωB97M-V missed our pass mark (tenfold, with differences under 50% off and 85% right in sign). No transition metal's rate was checked, nor the slowing at low pressure. These rates aren't in the simulation.", "Ir(hfac)(CO)2": {"fastest_at_400_°C": "Ir(hfac)(CO)2 → Ir(hfac)(CO) + CO", "log10 of a ceiling on the calculated channels' forward rate per second at 200, 300 and 400 °C": {"ωB97M-V": [-11.9, -6.6, -2.9], "PBE0-D3(BJ)": [-14.6, -9.0, -4.9], "r²SCAN-D4": [-12.3, -7.7, -4.5], "ωB97M(2)": [-13.8, -8.2, -4.3], "CCSD(T)": [-13.0, -7.5, -3.6]}}, "NH3": {"fastest_at_400_°C": "NH3 → NH2 + H", "log10 of a ceiling on the calculated channels' forward rate per second at 200, 300 and 400 °C": {"ωB97M-V": [-38.2, -29.6, -23.6], "PBE0-D3(BJ)": [-36.8, -28.6, -22.7], "r²SCAN-D4": [-36.3, -28.1, -22.3], "ωB97M(2)": [-38.4, -29.8, -23.8], "CCSD(T)": [-37.9, -29.4, -23.5]}}, "H2": {"fastest_at_400_°C": "H2 → 2 H", "log10 of a ceiling on the calculated channels' forward rate per second at 200, 300 and 400 °C": {"ωB97M-V": [-39.8, -31.6, -25.8], "PBE0-D3(BJ)": [-38.0, -30.1, -24.5], "r²SCAN-D4": [-39.4, -31.3, -25.6], "ωB97M(2)": [-39.8, -31.6, -25.8], "CCSD(T)": [-40.2, -31.9, -26.1]}}}}, "simulated_growth": {"about": "Simulated every 25 °C. Growth is the metal's atoms a nm² in the last cycle, and counts from 0.15. It's unlimited, as in chemical vapour deposition, if it's over 30 or if a dose of the precursor by itself still deposits over a quarter as much after 200 to 1,900 s of it, on the shared steps, which lack any traps or routes that this cycle's add. That deposit may then still be changing, by tenfold or more. What one reactant deposits otherwise is named at about that share, and etching is a net loss of the metal. Such rates assume an endless supply of gas. Self-limited growth needn't be saturated, since the cycle may clear the residues that stop a reactant by itself. A window is where growth is self-limited, the metal's share of the deposit is within 9 at.% of the film's, the precursor doesn't go on depositing with its residues, and no foreign solid is named. One is named only if it's favoured at the end of every dose (in unlimited growth, of the precursor's), among the elements and the incomplete set of compounds, nearly all binary, that were calculated. The face also has to hold over one atom a nm² of each of its foreign elements, even if only in whole ligands, so a solid may be favoured within a window too. Of several, the one that gains most for each of its atoms is named, though another may be more stable. Where the cycles swing, and no solid passes that test in all of them, one that passes it in over half of them is named. All four functionals put every checked deposition from a halide, a carbonyl or RuO4 too far uphill, by about half of its enthalpy's mean size, so a lack of growth, or etching, may be false even where they agree.", "doubt": "The precursor's carbon has no sink in the model's main runs, so any that stays shuts the face, and limits the growth by assumption. A lack of deposition by the precursor alone, or a window's upper end, is therefore no sign that it's stable. In the other limit, if its carbon can also become graphite with no barrier, which may be too easy, the precursor alone still stops up to 650 °C in rev-vdW-DF2. Other residues, or fragments that don't reach bare C, can still shut the face, so that is no sign of stability either.", "rev-vdW-DF2": {"outcomes": {"50 to 75 °C": "no growth of Ir, with solid C favoured", "100 °C": "no growth of Ir", "125 °C": "no growth of Ir, with solid C favoured", "150 °C": "no growth of Ir", "175 to 250 °C": "self-limited growth, with solid C favoured", "275 to 650 °C": "self-limited growth"}, "°C": [100, 150, 200, 250, 300, 350, 400], "Ir in a cycle": [0, 0.083, 0.77, 1.8, 3.2, 3.3, 3.1], "Ir from the precursor alone, with no sink for its carbon": [0, 0.011, 0, 0, 0, 0, 0], "Ir from the precursor alone, if its residues can form solids, and its carbon graphite, with no barrier": [0, 0.013, 0, 0, 0, 0, 0], "C left in broken ligands by its first dose": [6.0, 6.3, 6.9, 11, 12, 12, 11], "at_150_°C_where_the_cycles_give_no_growth": {"left_on_each_nm2": {"CO*": 7.7, "N*": 0.12}, "most_limiting_step": "CO* → CO(g), in the dose and purge of Ir(hfac)(CO)2. Its barrier on the bare face is 2.18 eV. Made ten times faster both ways, it raises the growth a few cycles later from 0.083 to 0.23, the most of 21 tried that pile up no residue. Over the last 20 of 200 more cycles the mean growth is 0.23 with that haste, and 0.083 without."}}, "r²SCAN+rVV10": {"outcomes": {"50 °C": "no growth of Ir", "75 to 100 °C": "no growth of Ir, with solid C favoured", "125 to 150 °C": "no growth of Ir", "175 °C": "self-limited growth, with solid C favoured", "200 to 650 °C": "self-limited growth"}, "°C": [100, 150, 200, 250, 300, 350, 400], "Ir in a cycle": [0, 0.041, 0.41, 2.1, 2.8, 3.7, 3.6], "Ir from the precursor alone, with no sink for its carbon": [0, 0, 0, 0, 0, 0, 0], "Ir from the precursor alone, if its residues can form solids, and its carbon graphite, with no barrier": [0, 0, 0.0057, 0, 0, 0, 0], "C left in broken ligands by its first dose": [6.8, 6.3, 6.6, 8.8, 12, 12, 12], "at_150_°C_where_the_cycles_give_no_growth": {"left_on_each_nm2": {"CO*": 9.1, "H*": 0.63, "N*": 0.1, "NH3*": 0.084}, "most_limiting_step": "CO* → CO(g), in the dose and purge of NH3. Its barrier on the bare face is 2.43 eV. Made ten times faster both ways, it raises the growth a few cycles later from 0.041 to 0.15, the most of 20 tried that pile up no residue. Over the last 20 of 200 more cycles the mean growth is 0.15 with that haste, and 0.041 without."}}, "optB88-vdW": {"outcomes": {"50 to 150 °C": "no growth of Ir, with solid C favoured", "175 to 275 °C": "self-limited growth, with solid C favoured", "300 to 650 °C": "self-limited growth"}, "°C": [100, 150, 200, 250, 300, 350, 400], "Ir in a cycle": [0, 0.11, 1.1, 1.9, 2.7, 3.3, 3.1], "Ir from the precursor alone, with no sink for its carbon": [0, 0.016, 0, 0, 0, 0, 0], "Ir from the precursor alone, if its residues can form solids, and its carbon graphite, with no barrier": [0, 0.018, 0, 0, 0, 0, 0], "C left in broken ligands by its first dose": [6.4, 6.5, 7.6, 12, 13, 13, 12], "at_150_°C_where_the_cycles_give_no_growth": {"left_on_each_nm2": {"CO*": 7.4, "N*": 0.54}, "most_limiting_step": "CO* → CO(g), in the dose and purge of Ir(hfac)(CO)2. Its barrier on the bare face is 2.13 eV. Made ten times faster both ways, it raises the growth a few cycles later from 0.11 to 0.36, the most of 19 tried that pile up no residue. Over the last 20 of 200 more cycles the mean growth is 0.36 with that haste, and 0.11 without."}}, "RPBE": {"outcomes": {"50 to 650 °C": "no growth of Ir"}, "°C": [100, 150, 200, 250, 300, 350, 400], "Ir in a cycle": [0, 0, 0, 0, 0, 0, 0], "Ir from the precursor alone, with no sink for its carbon": [0, 0, 0, 0, 0, 0, 0], "Ir from the precursor alone, if its residues can form solids, and its carbon graphite, with no barrier": [0, 0, 0, 0, 0, 0, 0], "C left in broken ligands by its first dose": [0, 0, 0, 0, 0, 0, 0], "at_400_°C_where_the_cycles_give_no_growth": {"left_on_each_nm2": {}, "most_limiting_step": "Ir(hfac)(CO)2* → Ir(hfac)(CO)* + CO*, in the dose and purge of Ir(hfac)(CO)2. Its barrier on the bare face is 0.22 eV. Made ten times faster both ways, it raises the growth a few cycles later from 0.002 to 0.013, the most of 38 tried that pile up no residue. Over the last 20 of 200 more cycles the mean growth is 0.013 with that haste, and 0.002 without."}}, "rev-vdW-DF2, if every adsorbate crowds every other": {"50 to 125 °C": "no growth of Ir, with solid C favoured", "150 to 350 °C": "self-limited growth, with solid C favoured", "375 °C": "self-limited growth", "400 to 425 °C": "self-limited growth, with solid C favoured", "450 to 475 °C": "self-limited growth", "500 to 550 °C": "self-limited growth, with solid C favoured", "575 to 650 °C": "self-limited growth"}}, "one_simulated_cycle": {"about": "Cycle 3 of rev-vdW-DF2's simulation at 350 °C, on each nm². Only the largest amounts are given.", "doses": [{"dose": "Ir(hfac)(CO)2", "gases_given_off_less_taken_up": {"CO(g)": 6.5, "Ir(hfac)(CO)2(g)": -3.3, "CF3CHO(g)": 2.3, "H2(g)": 0.43, "CO2(g)": 0.061, "HF(g)": 0.061}, "left_after_its_purge": {"CC(CF3)O*": 2.1, "CF*": 1.5, "CF3C(O)CC(CF3)O*": 0.71, "O*": 0.45, "CF3CO*": 0.17}}, {"dose": "NH3", "gases_given_off_less_taken_up": {"H2(g)": 16, "NH3(g)": -14, "HCN(g)": 4.4, "CF3CHO(g)": 3.6, "N2(g)": 2.3, "HF(g)": 1.6, "H2O(g)": 0.47}, "left_after_its_purge": {"N*": 5.1}}, {"dose": "H2", "gases_given_off_less_taken_up": {"H2(g)": -7.7, "NH3(g)": 5.1}, "left_after_its_purge": {}}]}, "simulated_window_up_to_400_°C": {"rev-vdW-DF2": "275 to 400 °C", "r²SCAN+rVV10": "200 to 400 °C", "optB88-vdW": "300 to 400 °C", "RPBE": "none", "agreement": "The functionals disagree on whether there is one.", "rev-vdW-DF2, if every adsorbate crowds every other": "375 °C", "what the precursor's own deposition leaves of each window if its carbon can also become graphite with no barrier": {"rev-vdW-DF2": "275 to 400 °C", "r²SCAN+rVV10": "200 to 400 °C", "optB88-vdW": "300 to 400 °C"}, "caveat": "Within rev-vdW-DF2's window, a long dose of the precursor by itself favours solid C. It might go on decomposing on that solid, which the model can't show, so a real window may end far lower.", "solids_within_a_cycle": "At 350 °C rev-vdW-DF2 favours solid C after Ir(hfac)(CO)2, by 0.79 eV an atom. The model keeps such atoms on top, for another dose to remove, so a real film may be less pure, or that solid.", "self-limited growth, without the window's other conditions": {"rev-vdW-DF2": "175 to 400 °C", "r²SCAN+rVV10": "175 to 400 °C", "optB88-vdW": "175 to 400 °C", "RPBE": "none"}}}